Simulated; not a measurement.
{"formula": "Pb3(SeO3)2Cl2", "space_group": "C2/c", "property": "Bader charges", "method": {"name": "r²SCAN, with Bader's analysis of the density", "program": "our DFT code", "known_error": "In our tests on over 100 crystals, our DFT code's and VASP's mean charges of an element differed by 0.01 e in the median, and by about 0.3 e at most, in perchlorates, where our DFT code's match a calculation with all the electrons."}, "notes": ["A Bader charge is not an oxidation state: in a salt it's usually smaller, and in an alloy it also counts how the atoms share the space.", "Our own script averages the atoms' charges, and gives any maximum of the density on a bond between two like atoms of a non-metal or metalloid to those atoms.", "The values leave out spin–orbit coupling.", "The remaining notes are on the crystal's structure and ground state.", "The gap in r²SCAN is typically 20 to 30% too narrow, by our tests.", "With spin–orbit coupling a gap in r²SCAN is usually too narrow, so it needn't be nearer the real one than the gap without."], "values": {"mean_charges_e": {"Pb": 1.47, "Se": 2.03, "Cl": -0.72, "O": -1.17}, "mean_basin_volumes_Å3": {"Pb": 21.8, "Se": 15.9, "Cl": 31.1, "O": 14.7}}, "structure": {"cell": {"a": 13.457, "b": 5.619, "c": 13.134, "beta": 94.58}, "sites": [["Pb", "4e", 0, 0.0568, 0.25], ["Pb", "8f", 0.208, 0.4878, 0.8579], ["Se", "8f", 0.1045, 0.4986, 0.1162], ["Cl", "8f", 0.1493, 0.0176, 0.9361], ["O", "8f", 0.0154, 0.444, 0.3661], ["O", "8f", 0.1382, 0.2675, 0.6957], ["O", "8f", 0.1576, 0.2741, 0.1946]], "relaxed_in": "r²SCAN", "starting_structure": "a measured one from the Crystallography Open Database"}, "ground_state": {"method": "r²SCAN", "program": "our DFT code", "energy_above_hull_meV_per_atom": 0, "magnetic_order": "none"}, "run_times": {"this_property": ["Our DFT code, r²SCAN single point with Bader charges (26 atoms, 80 k-points): 17 s on 16 vCPUs (AMD EPYC)."]}}